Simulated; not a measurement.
{"formula": "CuHf4S8", "space_group": "F-43m", "property": "electric field gradients and quadrupole couplings", "method": {"name": "r²SCAN", "program": "dft", "known_error": "In our tests on 74 crystals, 83 quadrupole couplings of various elements lay typically 10% from the measured ones, and within 25% four times in five, though small ones can be far off."}, "notes": ["The gradients are for atoms at rest. Vzz is the tensor's principal value of largest size. A coupling is the size of eQVzz/h, for the isotope's tabulated quadrupole moment Q (Stone, IAEA, INDC(NDS)-0833, 2021). A site's number counts its element's sites in the structure's order.", "Spin–orbit coupling is left out, which can move the gradients at and beside Hf. In our tests it moved some heavy elements' by next to nothing, and Bi's in Bi₂Se₃ by over half."], "caution": "Some of these results are doubtful; see the notes after them.", "values": {"sites": {"Cu": {"Vzz_1e21_V_per_m2": 0.0}, "Hf": {"Vzz_1e21_V_per_m2": 2.87, "asymmetry": 0.0, "isotope": "177Hf", "quadrupole_coupling_size_MHz": 234, "highest_NQR_line_MHz": 50.1}, "S1": {"Vzz_1e21_V_per_m2": 2.39, "asymmetry": 0.0, "Vzz_axis": "along ⟨111⟩ (towards a neighbouring Cu)", "isotope": "33S", "quadrupole_coupling_size_MHz": 4.01, "highest_NQR_line_MHz": 2.01}, "S2": {"Vzz_1e21_V_per_m2": -0.59, "asymmetry": 0.0, "Vzz_axis": "along ⟨111⟩", "isotope": "33S", "quadrupole_coupling_size_MHz": 0.996, "highest_NQR_line_MHz": 0.498}}}, "structure": {"cell": {"a": 10.325}, "sites": [["Cu", "4a", 0, 0, 0], ["Hf", "16e", 0.3775, 0.3775, 0.3775], ["S", "16e", 0.128, 0.128, 0.128], ["S", "16e", 0.6224, 0.6224, 0.6224]], "relaxed_in": "r²SCAN", "starting_structure": "a calculated one, made by putting other elements into a structure from the Materials Project or the Crystallography Open Database and relaxing it with the learned potential PET-OMat"}, "ground_state": {"method": "r²SCAN", "program": "dft", "energy_above_hull_meV_per_atom": 14, "magnetic_order": "none"}, "notes_on_the_results": {"notes": ["By Löwdin's projections, S1's p orbital along the axis of Vzz holds 1.58 electrons, and the two across it 1.58 each on average; S2's p orbital along the axis of Vzz holds 1.56 electrons, and the two across it 1.53 each on average. These counts move charge from anions to cations, so they compare only between sites with like neighbours, and to about 0.03 electron. In our tests an imbalance of under 0.2 electron followed the gradient poorly.", "At Hf, a coarser mesh of k-points may change the gradient by up to a quarter, or by 0.04 × 10²¹ V/m² where it is small.", "The remaining notes are on the crystal's structure and ground state.", "The ground state's Fermi level lies about 0.7 eV above a gap of about 0.6 eV, with 1 electron between them for every 13 atoms."]}, "run_times": {"this_property": ["r²SCAN single point with electric field gradients, 2 runs (13 atoms): 31 s (7×7×7 k-mesh) and 46 s (9×9×9 k-mesh) on 4 vCPUs (AMD EPYC).", "r²SCAN single point (13 atoms, 7×7×7 k-mesh): 30 s on 4 vCPUs (AMD EPYC).", "Together these used 7.1 vCPU-minutes."]}}